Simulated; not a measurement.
{"formula": "FeAs4", "space_group": "C222_1", "property": "doping limits", "method": {"name": "r²SCAN supercells of the charged native defects, at one k-point, corrected for their size, and set against HSE06's band edges", "program": "VASP 6.6.1, with our DFT code for the band edges and the permittivity, and pydefect 0.10.1 for the correction", "known_error": "Where two crystals' limits differed by 0.75 eV or more, the one with the lower value had reached the higher measured carrier density in 26 of 26 p-type pairs, mostly against three oxides, and 36 of 47 n-type ones, and in wide gaps the limits can be too hopeful by 0.7 eV or more."}, "notes": ["A limit is the Fermi level at which the first of these native defects costs nothing, and says nothing of whether a dopant dissolves or is shallow.", "The remaining notes are on the crystal's structure and ground state.", "r²SCAN puts the magnetic metals Cr, Fe and Co too low in energy beside many of their compounds, so one that has been made can seem unstable, most of all where that element is among its competing phases."], "caution": "Some of these results are doubtful; see the notes after them.", "structure": {"cell": {"a": 5.389, "b": 10.97, "c": 5.931}, "sites": [["Fe", "4b", 0, 0.1787, 0.25], ["As", "8c", 0.1815, 0.1881, 0.6242], ["As", "8c", 0.2189, 0.4772, 0.7022]], "relaxed_in": "r²SCAN", "starting_structure": "a calculated one from the Alexandria database"}, "values": {"host_band_gap_eV": 1.5, "p_type_limit_above_valence_band_eV": -0.42, "n_type_limit_below_conduction_band_eV": -0.03, "growth_for_these_limits": "the only one that competing phases leave"}, "ground_state": {"method": "r²SCAN", "program": "our DFT code", "energy_above_hull_meV_per_atom": 30, "magnetic_order": "none"}, "notes_on_the_results": {"notes": ["The limits are from vacancies of Fe and As; interstitial Fe and As; the antisites Fe on As and As on Fe. Net charges are in brackets, with any spin. The elements' usual charges are no guide here, so each is taken with its electrons paired at growing charges of both signs, up to one that is too great for it, and beyond 4 only as far as its ions' full charges lead. Unpaired electrons are tried where one of those states has a level for them. A listed state needn't be the defect's stable one anywhere in the gap, and at a high charge may include carriers that the host traps beside it. High spins are tried on an added Fe atom, but seldom on those around a defect. A defect that rebuilds its bonds in a way that wasn't calculated may cost less, which would make a limit too hopeful. The supercell has 60 atoms, and its images lie 11.0 Å apart. There, at one mean-value k-point, away from Γ, VASP relaxed 118 defect structures with PBEsol, and then, with r²SCAN, each defect's best at each charge that it held. A relaxation stops, often at its first step in the second functional, once it is predicted to gain under 4 meV more in the first or 8 meV in the second, and that gain is counted. One that runs out of steps may have up to 50 meV left. The size correction (after Kumagai and Oba) uses a static permittivity of 28 to 33 by axis.", "Aligned by the mean electrostatic potential, HSE06's valence-band top lies 0.59 eV below r²SCAN's, and its conduction-band bottom 0.36 eV above r²SCAN's, whose gap is 0.55 eV with the supercell's settings. HSE06 may make the gap of a non-magnetic compound of Fe far too wide, as it does that of pyrite, FeS₂, by over 1 eV, and the limits then too deep. The chemical potentials are bounded by the crystal's competing phases, calculated in our DFT code with r²SCAN at 0 K. Any lower form of its own formula is ignored. These energies put the crystal 30 meV per atom above its competing phases of other formulas, so it is taken as level with them, which narrows the chemical potentials' range or fixes them.", "p-type limit: −0.42 eV, counted from the valence-band top into the gap, and so inside the band. Only with the Fermi level there would interstitial Fe (2+, spin 1) cost nothing. This is with chemical potentials, counted from the elements at 0 K, of −0.40 eV for Fe and 0.00 eV for As, in equilibrium with elemental As and solid FeAs₂ from the Materials Project.", "In that growth, with the Fermi level at the valence-band top, the formation energies, in the order in which the donors would pin it, are 0.85 eV for interstitial Fe (2+, spin 1), 1.58 eV for interstitial As (3+), 1.13 eV for As on Fe (2+, spin 1/2), 2.18 eV for interstitial As (2+, spin 1/2), 1.10 eV for As on Fe (+), 1.38 eV for interstitial Fe (+, spin 3/2), 2.34 eV for the As vacancy (+), 2.67 eV for interstitial As (+) and 2.72 eV for Fe on As (+, spin 2). Where a defect costs more at a greater charge, by these energies it never takes that charge with the Fermi level in the gap. Interstitial Fe (2+, spin 1) has 6 As at 2.30 to 2.54 Å and 2 Fe at 2.62 Å.", "n-type limit: −0.03 eV, counted from the conduction-band bottom into the gap, and so inside the band. Only with the Fermi level there would the Fe vacancy (2−) cost nothing. By HSE06's edges that is too near the edge to tell whether n-type doping is hindered. This is in the same growth.", "In that growth, with the Fermi level at the conduction-band bottom, the formation energies, in the order in which the acceptors would pin it, are 0.06 eV for the Fe vacancy (2−), 0.48 eV for the As vacancy (2−, spin 3/2), 0.82 eV for Fe on As (3−), 0.69 eV for Fe on As (2−, spin 5/2), 1.22 eV for the As vacancy (3−), 0.98 eV for the As vacancy (−), 1.05 eV for Fe on As (−, spin 1), 2.88 eV for interstitial Fe (2−), 2.55 eV for interstitial Fe (−, spin 1/2) and 4.50 eV for interstitial As (−). Where a defect costs more at a greater charge, by these energies it never takes that charge with the Fermi level in the gap. Around the Fe vacancy (2−), its 6 nearest As (at first 2.30 to 2.43 Å away) move by up to 0.2 Å outwards and 0.2 Å inwards.", "The Fe vacancy (2+), the Fe vacancy (+), the As vacancy (3+), the As vacancy (2+), interstitial Fe (4+), interstitial Fe (3+), Fe on As (3+), Fe on As (2+) and As on Fe (3+) are left out, since each doesn't hold that charge here, and takes electrons from the valence band or from distant atoms. The Fe vacancy (4−), the Fe vacancy (3−), interstitial Fe (4−), interstitial Fe (3−), interstitial As (3−), interstitial As (2−) and As on Fe (−) are left out, since each doesn't hold that charge here, and gives electrons to the conduction band or to distant atoms. Whether a defect holds a charge was tested only in PBEsol or r²SCAN, so a state that is left out might be held with the Fermi level between r²SCAN's band edge and HSE06's. Both limits lie beyond r²SCAN's own band edges, so such a state could pin the Fermi level sooner. A hole or an electron in a wide orbital that is made of a band's own states is taken to move with that band's edge from r²SCAN to HSE06. The formation energies above include that change, which is 1.17 eV for the As vacancy (+), 0.59 eV for Fe on As (+, spin 2), 0.59 eV for As on Fe (2+, spin 1/2), 0.72 eV for the As vacancy (3−), 0.72 eV for interstitial Fe (2−), 0.36 eV for interstitial Fe (−, spin 1/2) and 0.72 eV for interstitial As (−).", "The remaining notes are on the crystal's structure and ground state.", "Another structure of this formula, one built by analogy with a form of FeP₄, in space group C2/c, lies 13 meV per atom below the crystal.", "At its size, the gap in r²SCAN is typically 20 to 40% too narrow, by our tests, and can be under half the real one."]}, "run_times": {"this_property": ["Our DFT code, r²SCAN single point (10 atoms, 72 k-points): 19 s on 4 vCPUs (Intel Xeon).", "Our DFT code, HSE06 single point with band energies (10 atoms, 90 k-points, bands at 10 k-points): 3.8 min on 16 vCPUs (Intel Xeon).", "Our DFT code, r²SCAN single point with band energies (10 atoms, 135 k-points, bands at 4 k-points): 19 s on 4 vCPUs (Intel Xeon).", "Our DFT code, r²SCAN DFPT Γ-point phonons, permittivity and Born charges with their ground state (10 atoms, 240 k-points, further k-points of its own for the field's response): 72 s on 16 vCPUs (Intel Xeon).", "pydefect, finite-size charge corrections, 146 runs: 1 to 4 s each on 4 vCPUs, summing to 6.0 min.", "Its runs, timed or not, include those on the perfect crystal, and any on an element, but not those behind its hull of competing phases."]}}